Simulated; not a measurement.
{"formula": "Th4Sb3N4", "space_group": "Amm2", "property": "electric field gradients and quadrupole couplings", "method": {"name": "r²SCAN", "program": "dft", "known_error": "In our tests on 74 crystals, 83 quadrupole couplings of various elements lay typically 10% from the measured ones, and within 25% four times in five, though small ones can be far off."}, "notes": ["The gradients are for atoms at rest. Vzz is the tensor's principal value of largest size. A coupling is the size of eQVzz/h, for the isotope's tabulated quadrupole moment Q (Stone, IAEA, INDC(NDS)-0833, 2021). A site's number counts its element's sites in the structure's order.", "Spin–orbit coupling is left out, which can move the gradients at and beside Th and Sb. In our tests it moved some heavy elements' by next to nothing, and Bi's in Bi₂Se₃ by over half.", "We haven't compared a gradient at Th1, Th2 and Th3 with measurement, so the known error doesn't cover it."], "structure": {"cell": {"a": 8.456, "b": 4.126, "c": 14.606}, "sites": [["Th", "2a", 0, 0, 0], ["Th", "2b", 0.5, 0, 0.013], ["Th", "4c", 0.2414, 0, 0.6574], ["Sb", "2a", 0, 0, 0.2942], ["Sb", "4c", 0.3173, 0, 0.3524], ["N", "2a", 0, 0, 0.5741], ["N", "2b", 0.5, 0, 0.5956], ["N", "4c", 0.2457, 0, 0.0798]], "relaxed_in": "r²SCAN", "starting_structure": "a calculated one from the Alexandria database"}, "values": {"sites": {"Th1": {"Vzz_1e21_V_per_m2": 27.2, "asymmetry": 0.76, "isotope": "229Th", "quadrupole_coupling_size_MHz": 2042, "highest_NQR_line_MHz": 562}, "Th2": {"Vzz_1e21_V_per_m2": 30.0, "asymmetry": 0.57, "isotope": "229Th", "quadrupole_coupling_size_MHz": 2257, "highest_NQR_line_MHz": 641}, "Th3": {"Vzz_1e21_V_per_m2": 27.3, "asymmetry": 0.26, "isotope": "229Th", "quadrupole_coupling_size_MHz": 2052, "highest_NQR_line_MHz": 607}, "Sb1": {"Vzz_1e21_V_per_m2": 29.5, "asymmetry": 0.11, "Vzz_axis": "along a", "isotope": "121Sb", "quadrupole_coupling_size_MHz": 388, "highest_NQR_line_MHz": 116}, "Sb2": {"Vzz_1e21_V_per_m2": 38.6, "asymmetry": 0.75, "Vzz_axis": "along a (towards a neighbouring Sb)", "isotope": "121Sb", "quadrupole_coupling_size_MHz": 506, "highest_NQR_line_MHz": 140}, "N1": {"Vzz_1e21_V_per_m2": -0.62, "asymmetry": 0.5, "isotope": "14N", "quadrupole_coupling_size_MHz": 0.306, "highest_NQR_line_MHz": 0.268}, "N2": {"Vzz_1e21_V_per_m2": 0.82, "asymmetry": 0.76, "isotope": "14N", "quadrupole_coupling_size_MHz": 0.406, "highest_NQR_line_MHz": 0.381}, "N3": {"Vzz_1e21_V_per_m2": 0.66, "asymmetry": 0.52, "isotope": "14N", "quadrupole_coupling_size_MHz": 0.325, "highest_NQR_line_MHz": 0.285}}}, "ground_state": {"method": "r²SCAN", "program": "dft", "energy_above_hull_meV_per_atom": 0, "magnetic_order": "none"}, "notes_on_the_results": {"notes": ["By Löwdin's projections, Sb1's p orbital along the axis of Vzz holds 0.93 electrons, and the two across it 1.31 each on average; Sb2's p orbital along the axis of Vzz holds 0.91 electrons, and the two across it 1.34 each on average. These counts move charge from anions to cations, so they compare only between sites with like neighbours, and to about 0.03 electron. In our tests such counts followed large changes of a gradient, but not always those of about 10%.", "At Th1, Th2, Th3, N1, N2 and N3, a coarser mesh of k-points may change the gradient by up to a quarter, or by 0.04 × 10²¹ V/m² where it is small."]}, "run_times": {"this_property": ["r²SCAN single point with electric field gradients, 2 runs (11 atoms): 13 s (400 k-points) and 56 s (864 k-points) on 16 vCPUs (Intel Xeon).", "r²SCAN single point (11 atoms, 400 k-points): 34 s on 16 vCPUs (Intel Xeon).", "Together these used 27 vCPU-minutes."]}}